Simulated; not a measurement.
{"series": "Light impurities in RuAl, between the sites", "what_changes": "the guest", "about": "These values are gathered from the members' own records, and the series may have further members that aren't given here. A pair of members is compared in the methods that have both. The methods disagree on it if two put it in opposite orders, each by more than any stated margin, and it's otherwise too close to tell if one is within that margin. Signs are counted likewise. A percentage is null where the mean size is within the margin. Agreement between methods doesn't show that they're right.", "quantities": [{"quantity": "the static solution energy from the guest's element, in eV", "methods_and_checks": ["Calculated in VASP, in an ideal crystal, at r²SCAN's structures, which began from learned potentials' searches. The other methods are single points. We found no sound measurement for this sort of guest and host, so these values are unchecked."], "members": [{"member": "H", "note": "The guest's element is taken as H₂ gas.", "r²SCAN": 0.35, "r²SCAN+rVV10": 0.32, "PBEsol": 0.22, "RPBE": 0.5}, {"member": "He", "note": "The guest's element is taken as He gas.", "r²SCAN": 4.65, "r²SCAN+rVV10": 4.66, "PBEsol": 4.48, "RPBE": 4.7}, {"member": "B", "note": "The guest's element is taken as α-rhombohedral B.", "r²SCAN": 0.86, "r²SCAN+rVV10": 0.89, "PBEsol": 0.92, "RPBE": 0.83}, {"member": "C", "note": "The guest's element is taken as diamond, which is not its standard state.", "r²SCAN": 1.17, "r²SCAN+rVV10": 1.2, "PBEsol": 1.22, "RPBE": 1.18}, {"member": "N", "note": "The guest's element is taken as N₂ gas.", "r²SCAN": 0.44, "r²SCAN+rVV10": 0.32, "PBEsol": 0.39, "RPBE": 1.01}, {"member": "O", "note": "The guest's element is taken as O₂ gas.", "r²SCAN": -0.99, "r²SCAN+rVV10": -1.09, "PBEsol": -0.78, "RPBE": -0.28}, {"member": "F", "note": "The guest's element is taken as F₂ gas.", "r²SCAN+rVV10": 0.86, "PBEsol": 1.21, "RPBE": 1.35}, {"member": "P", "note": "The guest's element is taken as P₂ gas, which is not its standard state.", "r²SCAN": 1.83, "r²SCAN+rVV10": 1.73, "PBEsol": 1.62, "RPBE": 2.0}, {"member": "S", "note": "The guest's element is taken as S₂ gas, which is not its standard state.", "r²SCAN": 2.19, "r²SCAN+rVV10": 2.06, "PBEsol": 1.87, "RPBE": 2.35}, {"member": "Cl", "note": "The guest's element is taken as Cl₂ gas.", "r²SCAN": 4.62, "r²SCAN+rVV10": 4.5, "PBEsol": 4.43, "RPBE": 4.94}, {"member": "Ar", "note": "The guest's element is taken as Ar gas. Its own record lists a doubt.", "r²SCAN": 11.63, "r²SCAN+rVV10": 11.56, "PBEsol": 11.24, "RPBE": 11.61}, {"member": "Br", "note": "The guest's element is taken as Br₂ gas, which is not its standard state. Its own record lists a doubt.", "r²SCAN": 6.93, "r²SCAN+rVV10": 6.83, "PBEsol": 6.57, "RPBE": 6.97}, {"member": "I", "note": "The guest's element is taken as I₂ gas, which is not its standard state. In its lowest form the guest has taken a host atom's site, and pushed that atom out. In the lowest interstitial at least one of the host's atoms has left its own site, which may take a high barrier. The values assume that such an atom stays near, though it may go off altogether and leave the guest with a vacancy. Its own record lists a doubt.", "r²SCAN": 8.34, "r²SCAN+rVV10": 8.16, "PBEsol": 7.76, "RPBE": 8.29}]}, {"quantity": "the static migration barrier in the easiest direction, in eV", "methods_and_checks": [{"for": ["H"], "about": "Calculated in VASP, in an ideal crystal, at r²SCAN's structures, which began from learned potentials' searches. The other methods are single points. A check against measurements of hydrogen in compounds had too few cases for a verdict."}, {"for": ["He", "F", "P", "S", "Cl", "Ar", "Br", "I"], "about": "Calculated in VASP, in an ideal crystal, at r²SCAN's structures, which began from learned potentials' searches. The other methods are single points. We found no sound measurement for this sort of guest and host, so these values are unchecked."}, {"for": ["B", "C", "N", "O"], "about": "Calculated in VASP, in an ideal crystal, at r²SCAN's structures, which began from learned potentials' searches. The other methods are single points. A check against measurements of B, C, N or O in compounds had too few cases for a verdict."}], "members": [{"member": "H", "r²SCAN": 0.19, "r²SCAN+rVV10": 0.19, "PBEsol": 0.18, "RPBE": 0.19}, {"member": "He", "note": "With vacancies in equilibrium, r²SCAN has at most about 10^-9 of the guests as interstitials at 400 °C. Its own record lists a doubt.", "r²SCAN": 0.39, "r²SCAN+rVV10": 0.39, "PBEsol": 0.37, "RPBE": 0.38}, {"member": "B", "r²SCAN": 1.4, "r²SCAN+rVV10": 1.41, "PBEsol": 1.38, "RPBE": 1.31}, {"member": "C", "r²SCAN": 1.72, "r²SCAN+rVV10": 1.74, "PBEsol": 1.71, "RPBE": 1.54}, {"member": "N", "r²SCAN": 2.04, "r²SCAN+rVV10": 2.07, "PBEsol": 1.83, "RPBE": 1.7}, {"member": "O", "r²SCAN": 1.75, "r²SCAN+rVV10": 1.79, "PBEsol": 1.5, "RPBE": 1.37}, {"member": "F", "note": "With vacancies in equilibrium, r²SCAN has at most about 10^-10 of the guests as interstitials at 400 °C. Its own record lists a doubt.", "r²SCAN": 0.11, "r²SCAN+rVV10": 0.11, "PBEsol": 0.09, "RPBE": 0.12}, {"member": "P", "note": "With vacancies in equilibrium, r²SCAN has at most about 10^-24 of the guests as interstitials at 400 °C.", "r²SCAN": 0.36, "r²SCAN+rVV10": 0.34, "PBEsol": 0.32, "RPBE": 0.34}, {"member": "S", "note": "With vacancies in equilibrium, r²SCAN has at most about 10^-13 of the guests as interstitials at 400 °C.", "r²SCAN": 1.13, "r²SCAN+rVV10": 1.14, "PBEsol": 1.16, "RPBE": 1.12}, {"member": "Cl", "note": "With vacancies in equilibrium, r²SCAN has at most about 10^-15 of the guests as interstitials at 400 °C. Its own record lists a doubt.", "r²SCAN": 1.44, "r²SCAN+rVV10": 1.46, "PBEsol": 1.4, "RPBE": 1.21}, {"member": "Ar", "note": "With vacancies in equilibrium, r²SCAN has at most about 10^-31 of the guests as interstitials at 400 °C. Its own record lists a doubt.", "r²SCAN+rVV10": 0.08, "PBEsol": 0.12, "RPBE": 0.2}, {"member": "Br", "note": "With vacancies in equilibrium, r²SCAN has at most about 10^-26 of the guests as interstitials at 400 °C. Its own record lists a doubt.", "r²SCAN": 0.83, "r²SCAN+rVV10": 0.85, "PBEsol": 1.03, "RPBE": 0.9}, {"member": "I", "note": "In its lowest form the guest has taken a host atom's site, and pushed that atom out. In the lowest interstitial at least one of the host's atoms has left its own site, which may take a high barrier. The values assume that such an atom stays near, though it may go off altogether and leave the guest with a vacancy. With vacancies in equilibrium, r²SCAN has at most about 10^-35 of the guests as interstitials at 400 °C. Its own record lists a doubt.", "r²SCAN+rVV10": 1.71, "PBEsol": 1.79, "RPBE": 1.44}]}, {"quantity": "log₁₀ of a lone interstitial's diffusivity in m²/s, in the fastest direction at 400 °C, by transition-state theory with the guest's own vibrations", "methods_and_checks": [{"for": ["H"], "about": "Calculated in VASP, in an ideal crystal, at r²SCAN's structures, which began from learned potentials' searches. The other methods are single points. A check against measurements of hydrogen in compounds had too few cases for a verdict."}, {"for": ["He", "F", "P", "S", "Cl", "Ar", "Br", "I"], "about": "Calculated in VASP, in an ideal crystal, at r²SCAN's structures, which began from learned potentials' searches. The other methods are single points. We found no sound measurement for this sort of guest and host, so these values are unchecked."}, {"for": ["B", "C", "N", "O"], "about": "Calculated in VASP, in an ideal crystal, at r²SCAN's structures, which began from learned potentials' searches. The other methods are single points. A check against measurements of B, C, N or O in compounds had too few cases for a verdict."}], "members": [{"member": "H", "r²SCAN": -7.8, "r²SCAN+rVV10": -7.8, "PBEsol": -7.7, "RPBE": -7.8}, {"member": "He", "note": "With vacancies in equilibrium, r²SCAN has at most about 10^-9 of the guests as interstitials at 400 °C. Its own record lists a doubt.", "r²SCAN": -9.3, "r²SCAN+rVV10": -9.3, "PBEsol": -9.1, "RPBE": -9.3}, {"member": "B", "r²SCAN": -16.0, "r²SCAN+rVV10": -16.1, "PBEsol": -15.8, "RPBE": -15.3}, {"member": "C", "r²SCAN": -19.1, "r²SCAN+rVV10": -19.2, "PBEsol": -19.0, "RPBE": -17.8}, {"member": "N", "r²SCAN": -21.5, "r²SCAN+rVV10": -21.8, "PBEsol": -20.0, "RPBE": -19.0}, {"member": "O", "r²SCAN": -19.3, "r²SCAN+rVV10": -19.6, "PBEsol": -17.4, "RPBE": -16.5}, {"member": "F", "note": "With vacancies in equilibrium, r²SCAN has at most about 10^-10 of the guests as interstitials at 400 °C. Its own record lists a doubt.", "RPBE": -8.2}, {"member": "P", "note": "With vacancies in equilibrium, r²SCAN has at most about 10^-24 of the guests as interstitials at 400 °C.", "r²SCAN": -9.0, "r²SCAN+rVV10": -8.9, "PBEsol": -8.7, "RPBE": -8.9}, {"member": "S", "note": "With vacancies in equilibrium, r²SCAN has at most about 10^-13 of the guests as interstitials at 400 °C.", "r²SCAN": -14.3, "r²SCAN+rVV10": -14.3, "PBEsol": -14.5, "RPBE": -14.2}, {"member": "Cl", "note": "With vacancies in equilibrium, r²SCAN has at most about 10^-15 of the guests as interstitials at 400 °C. Its own record lists a doubt.", "r²SCAN": -17.0, "r²SCAN+rVV10": -17.2, "PBEsol": -16.7, "RPBE": -15.3}, {"member": "Ar", "note": "With vacancies in equilibrium, r²SCAN has at most about 10^-31 of the guests as interstitials at 400 °C. Its own record lists a doubt.", "r²SCAN+rVV10": -7.9, "PBEsol": -7.9, "RPBE": -8.4}, {"member": "Br", "note": "With vacancies in equilibrium, r²SCAN has at most about 10^-26 of the guests as interstitials at 400 °C. Its own record lists a doubt.", "r²SCAN": -12.3, "r²SCAN+rVV10": -12.4, "PBEsol": -13.6, "RPBE": -12.6}, {"member": "I", "note": "In its lowest form the guest has taken a host atom's site, and pushed that atom out. In the lowest interstitial at least one of the host's atoms has left its own site, which may take a high barrier. The values assume that such an atom stays near, though it may go off altogether and leave the guest with a vacancy. With vacancies in equilibrium, r²SCAN has at most about 10^-35 of the guests as interstitials at 400 °C. Its own record lists a doubt.", "r²SCAN+rVV10": -19.9, "PBEsol": -20.2, "RPBE": -17.6}]}]}